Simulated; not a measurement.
{"formula": "La3Ni", "space_group": "Pnma", "property": "a calculation that gave no result", "of": "relaxed structure and ground state", "method": {"name": "r²SCAN", "program": "VASP 6.6.1", "in_general": "The crystal is relaxed with density functional theory in VASP, a plane-wave PAW code, using r²SCAN, a meta-GGA functional, with spin. DFT starts from a learned potential's guess (PET-MAD or PET-OMat) where that lies near the starting structure, and from the starting structure too where the guess goes far. A few collinear magnetic orders are tried wherever a moment survives, and the relaxation keeps the starting symmetry unless such an order lowers it. All this is at 0 K, for perfectly ordered crystals, without zero-point energy, spin–orbit coupling, a Hubbard U or long-range dispersion forces. VASP gives the energies, forces and stresses, and our own optimiser moves the atoms and the cell, with the stress corrected for the finite cutoff."}, "notes": ["Its times may leave out other runs that it had begun."], "structure": {"relaxed_in": null, "starting_structure": "a calculated one from the Materials Project", "before_relaxation": {"space_group": "Pnma", "cell": {"a": 7.111, "b": 10.253, "c": 6.682}, "sites": [["La", "4c", 0.0423, 0.25, 0.1447], ["La", "8d", 0.1628, 0.0697, 0.6754], ["Ni", "4c", 0.3789, 0.25, 0.9331]]}}, "notes_on_the_results": {"notes": ["It was stopped before it finished."]}, "run_times": {"this_calculation": ["VASP, r²SCAN single point, 2 runs (16 atoms, light settings): 31 min (18 k-points, spin-polarised) and 53 min (75 k-points) on 4 vCPUs (AMD EPYC).", "VASP, r²SCAN single point, 10 runs (16 atoms): from 21 min to 3.5 h (both of those: 75 k-points, spin-polarised, light settings) on 16 vCPUs, summing to 19 h.", "The learned potential PET-OMat, finite-difference Hessian to precondition DFT's relaxation, 2 runs (16 atoms): 7 to 17 s each on 4 vCPUs.", "VASP, r²SCAN relaxation, 2 runs (16 atoms, 54 k-points): 68 min (11 steps) and 5.3 h (spin-polarised, 5 steps) on 16 vCPUs (Intel Xeon).", "VASP, r²SCAN single point, unfinished (16 atoms, 96 k-points, spin-polarised): 6.0 h on 16 vCPUs (AMD EPYC).", "Together these used 515 vCPU-hours."]}}